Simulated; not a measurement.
{"formula": "In2O3", "space_group": "Ia-3", "property": "a dopant's or impurity's charge states, levels and formation energy", "of": {"defect": "interstitial Cu"}, "series": ["Guests between the atoms in In2O3 (Ia-3)", "Cu between the atoms in different crystals"], "results": {"r²SCAN": {"method": {"name": "r²SCAN supercell at one k-point, searched from several starting structures in PBEsol, corrected for its size, and set against HSE06's band edges, with the energies of the states that are stable or nearly so from a larger supercell of 160 atoms", "program": "VASP 6.6.1 for the supercells and the alignment of the band edges, and our DFT code for the host's permittivities, gap in HSE06 and competing phases, with our own scripts for the search, the relaxations and the size correction", "known_error": "As it's run here, against 10 measured levels of interstitials (all in Si or Ge), this method was 0.08 eV off on average, or 7% of the gap (18% at worst), where guessing mid-gap is 27% off. Any that it didn't find in the gap (2) count as at its edge. That passed our mark. The tests of the method as it's run here weren't blind: the calculation, and our rules for which values count, were refined after results on those cases had been seen, though nothing was fitted to them. Formation energies were checked only for 8 interstitial 3d metals in Si, and were 0.43 eV (16%) from measured ones on average, and mostly too low.", "formation_energies": "They are VASP's, all lowered by 0.11 eV, which is our DFT code's difference from it on single points at a charge of +2, each with its own elements. That is because VASP's PAW files here are lighter."}, "values": {"host_band_gap_in_HSE06_eV": 2.6, "stable_charges": [3, 2, 1, 0], "further_charges_may_be_stable": true, "transition_levels": [{"charges": "+3/+2", "above_valence_band_eV": 0.53, "below_conduction_band_eV": 2.07}, {"charges": "+2/+1", "above_valence_band_eV": 1.44, "below_conduction_band_eV": 1.16}, {"charges": "+1/0", "rests_on": "a hydrogen-like model with r²SCAN's band mass", "above_valence_band_eV": 2.58, "below_conduction_band_eV": 0.03, "kind": "shallow donor"}], "formation_energy_with_fermi_level_at_valence_band_top_eV": {"+3": -2.12, "+2": -1.59, "+1": -0.15, "0": 2.43}, "formation_energy_with_fermi_level_in_mid_gap_eV": 1.02, "growth_for_these_energies": {"favours_the_defect": "most", "chemical_potentials_from_elements_at_0_K_eV": {"Cu": 0.0}, "in_equilibrium_with": ["elemental Cu"]}, "unpaired_electrons": {"+3": 2, "+2": 1, "+1": 0}}, "bader_charges": {"method": "Bader's partition of r²SCAN's density in our DFT code, on VASP's structures and spins, in units of e. They are usually much smaller than formal charges.", "by_the_cell's_charge": {"+3": {"guest": 1.19, "nearest_neighbours": [{"element": "O", "count": 6, "mean_charge": -1.21, "in_the_perfect_crystal": -1.3}]}, "+2": {"guest": 1.03, "nearest_neighbours": [{"element": "O", "count": 6, "mean_charge": -1.26, "in_the_perfect_crystal": -1.3}]}, "+1": {"guest": 0.63, "nearest_neighbours": [{"element": "O", "count": 3, "mean_charge": -1.27, "in_the_perfect_crystal": -1.3}]}}}, "second_code": {"method": "Our DFT code repeated the stable states in r²SCAN as single points on VASP's structures and spins, with its own PAW files and its own energies of the elements. It then searched each for a lower electronic state, with the spin free and the atoms held. The structures, the band edges, any change in a larger supercell and any hydrogen-like estimate are taken from the first calculation, so those aren't checked.", "levels_above_valence_band": {"(+3/+2)": {"VASP_eV": 0.53, "dft_eV": 0.58, "difference_as_percent_of_the_gap": 1.8}, "(+2/+1)": {"VASP_eV": 1.44, "dft_eV": 1.46, "difference_as_percent_of_the_gap": 0.8}}, "formation_energy_from_the_elements_in_mid_gap": {"VASP_eV": 1.12, "dft_eV": 1.02, "difference_as_percent": -9.4}, "search_by_charge": {"+3": "It found no state more than 0.05 eV lower.", "+2": "It found no state more than 0.05 eV lower.", "+1": "It found no state more than 0.05 eV lower."}}, "g0w0": {"method": "Our DFT code ran G₀W₀ from r²SCAN, without spin–orbit coupling, on the host's own cell, with a k-mesh of 2×2×2, and on the defect's closed shells, with the supercell's 80 sites and one k-point. A closed shell's quasiparticle gives the level with the atoms held, and our own code corrects that for the cell's size, taking its charge as a point. VASP's energy of the relaxation that follows is added where an electron leaves, and subtracted where one arrives. A level that takes several electrons at once is the mean of its steps. These levels weren't converged in the cell's size or checked against measurements, and a d or f level can depend strongly on the functional from which G₀W₀ starts.", "host's_gap_eV": 2.88, "levels": {"(+2/+1)": {"r²SCAN's_level_as_percent_of_HSE06's_gap": 55, "G₀W₀'s_level_above_its_valence_band_eV": 1.55, "as_percent_of_its_gap": 54, "steps": [{"from_charge": 1, "to_charge": 2, "G₀W₀'s_level_with_the_atoms_held_eV": 0.62, "r²SCAN's_relaxation_energy_eV": 0.76, "change_in_a_larger_supercell_eV": 0.17}]}}}}, "HSE06": {"method": {"name": "HSE06 supercell at one k-point, with the atoms relaxed from where r²SCAN left them after a search in PBEsol, and also from where the other hybrid did, and corrected for its size, with r²SCAN's changes of energy in a larger supercell of 160 atoms", "program": "Our DFT code, after the semilocal runs in VASP 6.6.1, with our own scripts for the search, the relaxations and the size correction", "known_error": "As it's run here, against 9 measured levels of interstitials (all in Si or Ge), this method was 0.13 eV off on average, or 12% of the gap (28% at worst), where guessing mid-gap is 26% off. Any that it didn't find in the gap (2) count as at its edge. That missed our pass mark, since it lacked over a fifth of the levels. It gave no value for 1 more. The tests of the method as it's run here weren't blind: the calculation, and our rules for which values count, were refined after results on those cases had been seen, though nothing was fitted to them."}, "values": {"host_band_gap_eV": 2.61, "stable_charges": [3, 2, 1, 0], "transition_levels": [{"charges": "+3/+2", "above_valence_band_eV": 0.05, "below_conduction_band_eV": 2.55}, {"charges": "+2/+1", "above_valence_band_eV": 1.41, "below_conduction_band_eV": 1.2}, {"charges": "+1/0", "rests_on": "a hydrogen-like model with r²SCAN's band mass", "above_valence_band_eV": 2.58, "below_conduction_band_eV": 0.03, "kind": "shallow donor"}]}}, "DD-RSH-CAM": {"method": {"name": "DD-RSH-CAM supercell at one k-point, with the atoms relaxed from where r²SCAN left them after a search in PBEsol, and also from where the other hybrid did, and corrected for its size, with r²SCAN's changes of energy in a larger supercell of 160 atoms", "program": "Our DFT code, after the semilocal runs in VASP 6.6.1, with our own scripts for the search, the relaxations and the size correction", "known_error": "As it's run here, against 9 measured levels of interstitials (all in Si or Ge), this method was 0.23 eV off on average, or 20% of the gap (54% at worst), and mostly too high, where guessing mid-gap is 26% off. Any that it didn't find in the gap (2) count as at its edge. That missed our pass mark, since it lacked over a fifth of the levels. It gave no value for 1 more. The tests of the method as it's run here weren't blind: the calculation, and our rules for which values count, were refined after results on those cases had been seen, though nothing was fitted to them."}, "values": {"host_band_gap_eV": 3.68, "stable_charges": [3, 2, 1, 0], "further_charges_may_be_stable": true, "transition_levels": [{"charges": "+3/+2", "above_valence_band_eV": 0.68, "below_conduction_band_eV": 2.99}, {"charges": "+2/+1", "above_valence_band_eV": 3.2, "below_conduction_band_eV": 0.48}, {"charges": "+1/0", "rests_on": "a hydrogen-like model with r²SCAN's band mass", "above_valence_band_eV": 3.65, "below_conduction_band_eV": 0.03, "kind": "shallow donor"}], "capture_of_a_carrier": {"charge_before": 3, "captures": "electron", "zero_phonon_line_eV": 2.99, "relaxation_energy_eV": 1.29, "mean_phonon_energy_meV": 45, "huang_rhys_factor": 28.7, "classical_barrier_to_nonradiative_capture_eV": 0.57, "emission_peak_if_radiative_eV": 1.71, "emission_width_at_300_K_eV": 0.68}}}}, "agreement": "The functionals r²SCAN, HSE06 and DD-RSH-CAM agree that this defect can turn positive (a donor level), and that it is stable at a charge of +3, +2, +1 and 0. A level counts here however deep it is, and needn't dope the crystal. Further charges may be stable in r²SCAN and DD-RSH-CAM. Of the levels that can be compared, (+2/+1) differs most: r²SCAN, HSE06 and DD-RSH-CAM put it 55%, 54% and 87% of the way up their gaps, and differ by 33% of the gap. These results aren't independent: the hybrids start from r²SCAN's structures and spins, or from each other's, and try no other charge, and r²SCAN takes HSE06's band edges.", "formation_energy_from_the_elements_in_mid_gap": {"about": "The guest comes from its element at 0 K, and any atom that it replaces returns to its own, so no compound limits their chemical potentials. The Fermi level is in the middle of HSE06's gap, and each method has its own lowest charge there. The elements have r²SCAN's structures and magnetic orders in each method, but for weak moments and moves worth under 0.05 eV, and any change that r²SCAN found in a larger supercell is added in each. Unless it's noted otherwise, the r²SCAN and rev-vdW-DF2 values are VASP's, shifted by our DFT code's difference from it on single points in r²SCAN. The HSE06 value comes from the same code and supercells as its levels, with no dispersion forces. The rev-vdW-DF2 value comes from single points in VASP on r²SCAN's structures and spins, at each charge within 0.5 eV of the lowest in r²SCAN. HSE06's and rev-vdW-DF2's formation energies haven't been checked against measurements.", "r²SCAN": {"program": "VASP, shifted towards our DFT code", "charge": 2, "energy_eV": 1.02}, "HSE06": {"program": "our DFT code", "charge": 2, "energy_eV": 1.05, "by_charge_with_fermi_level_at_valence_band_top_eV": {"+3": -1.61, "+2": -1.55, "+1": -0.15}}, "rev-vdW-DF2": {"program": "VASP, shifted towards our DFT code", "charge": 2, "energy_eV": 1.15}, "agreement": {"on_the_sign": "they agree", "spread_eV": 0.13, "spread_as_percent_of_the_mean_size": 12}}, "explaining_quantities": {"about": "These are for the first supercell, and the charges that came out stable, except those whose energy is only an estimate. Each functional relaxes from the last one's structure, and stops once it's predicted to gain under 8 meV more (16 in r²SCAN, after its first step), so distances may be a few hundredths of an Å off its own minimum, or still the last one's. One k-point can split bonds that should be equal, by as much as 6% for a soft centre in a narrow gap, and so a splitting of that size doesn't show a real distortion. A guest's move off its site may be false too. Orbitals are Kohn–Sham ones at the supercell's one k-point, which misses the band edges, and count from that functional's own valence-band top with no correction for the cell's charge, so they aren't transition levels. The nearest atoms needn't all be bonded.", "host_band_edges_on_r²SCAN's_structure_with_the_mean_potentials_aligned": {"r²SCAN": {"valence_band_top_eV": 0.0, "conduction_band_bottom_eV": 1.66}, "HSE06": {"valence_band_top_eV": -0.75, "conduction_band_bottom_eV": 1.85}}, "host_static_permittivity_in_r²SCAN_principal_values": [10.5, 10.5, 10.5], "r²SCAN": {"moments_and_shares": "within VASP's atomic spheres", "by_charge": {"+3": {"nearest_atoms_Å": {"O": [2.05, 2.06, 2.06, 2.18, 2.25, 2.26]}, "largest_move_of_a_host_atom_Å": 0.48, "the_cell's_moment_μB": 2, "moment_on_the_guest_μB": 0.74, "highest_filled_orbital": {"eV": -0.16, "percent_on_the_guest": 0}, "lowest_empty_orbital": {"eV": 0.36, "percent_on_the_guest": 43}}, "+2": {"nearest_atoms_Å": {"O": [2.04, 2.05, 2.1, 2.16, 2.43, 2.45]}, "largest_move_of_a_host_atom_Å": 0.46, "the_cell's_moment_μB": 1, "moment_on_the_guest_μB": 0.56, "highest_filled_orbital": {"eV": 0.34, "percent_on_the_guest": 48}, "lowest_empty_orbital": {"eV": 1.01, "percent_on_the_guest": 61}}, "+1": {"nearest_atoms_Å": {"O": [1.87, 1.89, 2.05], "In": [2.39]}, "largest_move_of_a_host_atom_Å": 0.43, "the_cell's_moment_μB": 0, "highest_filled_orbital": {"eV": 0.86, "percent_on_the_guest": 57}, "lowest_empty_orbital": {"eV": 2.51, "percent_on_the_guest": 4}}}}, "HSE06": {"moments_and_shares": "Hirshfeld's and Voronoi's, in our DFT code", "by_charge": {"+3": {"nearest_atoms_Å": {"O": [2.01, 2.02, 2.02, 2.16, 2.21, 2.22]}, "largest_move_of_a_host_atom_Å": 0.49, "the_cell's_moment_μB": 2, "moment_on_the_guest_μB": 0.88, "highest_filled_orbital": {"eV": -0.16, "percent_on_the_guest": 0}, "lowest_empty_orbital": {"eV": 1.59, "percent_on_the_guest": 43}}, "+2": {"nearest_atoms_Å": {"O": [2.04, 2.04, 2.09, 2.16, 2.42, 2.44]}, "largest_move_of_a_host_atom_Å": 0.46, "the_cell's_moment_μB": 1, "moment_on_the_guest_μB": 0.68, "highest_filled_orbital": {"eV": -0.03, "percent_on_the_guest": 12}, "lowest_empty_orbital": {"eV": 2.65, "percent_on_the_guest": 65}}, "+1": {"nearest_atoms_Å": {"O": [1.88, 1.89, 2.05], "In": [2.39]}, "largest_move_of_a_host_atom_Å": 0.43, "the_cell's_moment_μB": 0, "highest_filled_orbital": {"eV": 0.72, "percent_on_the_guest": 45}, "lowest_empty_orbital": {"eV": 3.45, "percent_on_the_guest": 2}}}}, "DD-RSH-CAM": {"moments_and_shares": "Hirshfeld's and Voronoi's, in our DFT code", "by_charge": {"+3": {"nearest_atoms_Å": {"O": [2.01, 2.04, 2.1, 2.15, 2.24, 2.42]}, "largest_move_of_a_host_atom_Å": 0.47, "the_cell's_moment_μB": 2, "moment_on_the_guest_μB": 0.85, "highest_filled_orbital": {"eV": -0.15, "percent_on_the_guest": 0}, "lowest_empty_orbital": {"eV": 3.29, "percent_on_the_guest": 2}}, "+2": {"nearest_atoms_Å": {"O": [2.03, 2.04, 2.08, 2.14, 2.4, 2.42]}, "largest_move_of_a_host_atom_Å": 0.47, "the_cell's_moment_μB": 1, "moment_on_the_guest_μB": 0.86, "highest_filled_orbital": {"eV": -0.11, "percent_on_the_guest": 1}, "lowest_empty_orbital": {"eV": 4.43, "percent_on_the_guest": 2}}, "+1": {"nearest_atoms_Å": {"O": [1.88, 1.89, 2.05], "In": [2.39]}, "largest_move_of_a_host_atom_Å": 0.42, "the_cell's_moment_μB": 0, "highest_filled_orbital": {"eV": 0.6, "percent_on_the_guest": 40}, "lowest_empty_orbital": {"eV": 4.55, "percent_on_the_guest": 2}}}}}, "structure": {"host": {"relaxed_in": "r²SCAN", "relaxed_by": "our DFT code", "cell": {"a": 10.157}, "sites": [["In", "8a", 0, 0, 0], ["In", "24d", 0.2839, 0, 0.25], ["O", "48e", 0.0954, 0.1401, 0.6322]], "starting_structure": "a measured one from the Crystallography Open Database"}, "defect_in_r²SCAN": {"supercell_vectors_Å": [[0.0, 0.0, -10.157], [0.0, 10.157, 0.0], [10.157, 0.0, 0.0]], "the_16_nearest_atoms_from_the_guest_by_charge_Å": {"+3": [["O", -2.05, -0.11, 0.07], ["O", 0.09, 2.05, 0.09], ["O", 0.11, -0.09, -2.06], ["O", 0.09, 0.22, 2.17], ["O", 2.23, -0.09, -0.25], ["O", -0.24, -2.24, 0.07], ["In", -1.51, 1.51, -1.53], ["In", -1.37, -1.45, 1.75], ["In", 1.79, 1.37, 1.42], ["In", 1.44, -1.78, -1.38], ["O", -2.7, 2.63, -0.25], ["O", -0.23, 2.7, -2.66], ["O", -2.63, 0.23, -2.73], ["O", 0.17, -2.51, 2.86], ["O", 2.88, -0.17, 2.49], ["O", 2.51, -2.88, 0.15]], "+2": [["O", 0.14, 2.04, 0.07], ["O", 0.14, -0.15, -2.04], ["O", 0.11, 0.15, 2.1], ["O", -2.14, -0.25, 0.03], ["O", -0.22, -2.42, 0.05], ["O", 2.42, -0.19, -0.31], ["In", -1.48, 1.4, -1.54], ["In", 1.85, 1.26, 1.33], ["In", -1.35, -1.54, 1.67], ["In", 1.45, -1.83, -1.36], ["O", -2.68, 2.55, -0.29], ["O", -0.22, 2.61, -2.69], ["O", -2.59, 0.15, -2.78], ["In", -3.41, 1.14, 1.26], ["O", 2.9, -0.27, 2.46], ["O", 0.19, -2.58, 2.83]], "+1": [["O", -1.59, -0.29, -0.95], ["O", 1.01, -0.46, 1.53], ["O", 0.42, 1.81, -0.87], ["In", -0.69, -2.19, 0.67], ["In", 2.21, 1.13, 0.58], ["In", -0.56, 0.76, -2.55], ["O", -1.86, -0.89, 1.93], ["In", -0.5, 0.71, 2.74], ["O", 0.77, -2.83, -0.87], ["O", -1.92, 1.89, 1.48], ["O", 0.86, 2.28, 1.91], ["In", -3.11, 0.38, 0.53], ["O", 3.15, -0.47, -0.45], ["In", -0.51, 3.26, 0.51], ["O", 0.8, -0.86, -3.15], ["In", 2.32, -1.82, -2.0]]}}}, "notes": {"on all the methods": ["Charges from +3 to −1 were calculated, in a supercell of 80 atoms whose images lie 10.2 Å apart. There, at one mean-value k-point, away from Γ, VASP relaxed 60 defect structures with PBEsol, and then, with r²SCAN, the best at each charge that the defect held. A relaxation stops, often at its first step in the second functional, once it is predicted to gain under 4 meV more in the first or 8 meV in the second (16 after its first step), and that gain is counted. One that runs out of steps may have up to 50 meV left. The size correction (after Kumagai and Oba) uses a static permittivity of 10.5. Of the structures in PBEsol, 36 began from random places, at charges of +3, +2 and +1, and nine of these came to no usable end. Where PBEsol left other forms near the best there, the lowest few were relaxed in r²SCAN too. Last, three in PBEsol began from the best structure of a nearby charge. That stage, with its finds carried to nearby charges, lowered the first supercell's own state by 0.14 eV at +1. Since the first supercell's size can decide between close structures, one more of them, at a charge of +2, was relaxed in r²SCAN in a larger one too. So were two that came of relaxing a winner's structure at a nearby charge in the first supercell, at charges of +3 and +1. For the charge +3 such a structure lies 0.23 eV (9% of HSE06's gap) below the earlier choice there, and 0.19 eV above it in the first supercell. It began from a structure that had won at +2, and takes the earlier one's place in both cells. For the charge +2 such a structure lies 0.17 eV (7% of HSE06's gap) below the earlier choice there, and about level with it in the first supercell. It takes that one's place in both cells. A structure that was replaced didn't go on to the hybrids, in which it could be the lower.", "Only its likeliest places and some random ones were calculated, so a lower one may have been missed.", "A guest that takes a host atom's site, and leaves that atom between the others, can count as this defect too, but the search often misses such forms. The values aren't compared with those of the two as separate defects, which may cost less.", "Only the nearest neighbours are listed, so longer bonds may be left out.", "Every value leaves out spin–orbit coupling, which in r²SCAN hardly changes the host's gap.", "The host was relaxed with its symmetry kept. On a coarser k-mesh that both codes took, VASP's gap with the supercell's PAW files differs from our DFT code's in HSE06 by +0.003 eV (+0.1%), and in DD-RSH-CAM by −0.003 eV (−0.1%).", "DD-RSH-CAM's share of exact exchange comes from the electronic permittivity in r²SCAN, and wasn't made self-consistent. Fitted to the screening in the random-phase approximation on r²SCAN's bands, its inverse range is 1.40 Å⁻¹.", "The search can still miss a lower structure. In 91 settled defects of a random sample, twelve further random starting structures at each charge that they held lowered the least energy at some Fermi level by over 0.1 eV in 11, in r²SCAN's first supercell. The median of those falls was 0.4 eV (17% of the gap), and the largest 1.9 eV. Counting unstable charges too, 27 of 424 states fell by over 0.1 eV. This record's values include no such further random structures.", "At a charge of +1, the stage with random starts replaced the search's earlier state, for a gain of under 0.5 eV. That earlier state didn't go on to any larger supercell or hybrid, where it could be the lower. ", "To scale any error here, 0.1 eV is 3.8% of this crystal's gap in HSE06. The tests and other runs of ours that the methods' notes cite mostly used earlier builds of the programs."], "on r²SCAN": ["Aligned by the mean electrostatic potential, HSE06's valence-band top lies 0.75 eV below r²SCAN's, and its conduction-band bottom 0.19 eV above r²SCAN's, whose gap is 1.66 eV with the supercell's settings. Unless it is said below, a deep level stays put while those edges move, so its depth changes by that edge's shift.", "With r²SCAN, VASP also relaxed the states that are stable or nearly so in a larger supercell, of 160 atoms whose images lie 14.4 Å apart, and corrected them likewise. That changed their energies by −0.34 eV at +3, −0.15 eV at +2 and +0.02 eV at +1. The results include those changes, while the structures and the relaxation that follows a capture are the first cell's. Any other charge takes the change of the nearest one that was repeated, or of that one's earlier structure where the larger cell chose another. Counting from the valence-band top, and with the structures that the larger cell chose, the first cell alone gave (+3/+2) at 0.34 eV; (+2/+1) at 1.28 eV; (+1/0) shallow, about 0.026 eV from the conduction-band bottom by a hydrogen-like model. A still larger cell might move (+3/+2), (+2/+1) and the formation energy by up to as much again, either way.", "The level (+1/0) is shallow: no deeper state of its electron was found by a search that began in PBEsol, and a hydrogen-like model with a calculated band mass of 0.21 free-electron masses binds it by roughly 0.026 eV.", "At a charge of +1, it has 3 O at 1.87 to 2.05 Å. At a charge of +2, with one unpaired electron and 57% of the atoms' spin on one Cu, it has 6 O at 2.04 to 2.45 Å. At a charge of +3, with two unpaired electrons and 38% of the atoms' spin on one Cu, it has 6 O at 2.05 to 2.26 Å.", "At a charge of +1 the defect can capture a hole from the valence-band top, which frees 1.44 eV. Its luminescence isn't settled, since in one parabola the forces would account for under half of the relaxation within the cell (as where a bond forms or breaks, or more rarely where one k-point sets the two states' unlike orientations apart in energy). The atoms then move, by 9.5 amu^½ Å in mass-weighted distance. Any error in HSE06's gap passes into these energies.", "Where Cu has a partly filled d or f shell, its levels are less sure, since r²SCAN misplaces such a shell.", "With the Fermi level less than 0.79 eV above the valence-band top its energy is below zero, so it would form until it had pushed the Fermi level back.", "The size correction reaches 1.9 eV in the first supercell, so the energy at a charge of +3 is less sure. The level (+3/+2) lies inside r²SCAN's own valence band, and would leave the gap if it moved with that edge to HSE06's. HSE06 often makes so wide a gap too narrow, by a few tenths of an eV or, in the widest, by over 2 eV, so levels may lie further from one edge or both than is given, and one just inside the true gap may be missed. The edges' error also passes into the formation energies of charged states, and of those with a shallow or localised carrier.", "The chemical potentials rest on energies at 0 K in r²SCAN, by our DFT code, of the elements, the host and any competing phases, each relaxed within its symmetry and searched for lower magnetic states in small cells. Those phases were picked from lists of known and predicted crystals by earlier calculations and learned potentials' estimates, so one may have been missed. Unmeasured cells that seem to be only the host with a little of the guest weren't counted.", "No charge more positive than +3 was calculated, though it may reach one, so a level may be missing, and the formation energy too high."], "on HSE06": ["Our DFT code then relaxed the perfect cell and five of the defect's structures in HSE06, on the same lattice. The perfect cell's atoms hardly moved. The valence-band top and the gap of 2.61 eV are HSE06's by our DFT code for the crystal's own cell, whose atoms were relaxed likewise, but on a k-mesh and with its symmetry kept. That hardly changed the gap.", "At each structure's end our DFT code searched for a lower electronic state, with the net spin free. The atoms were held in that search, so it can miss a state that is lower only once they have moved. For the states that count it found none more than 0.03 eV lower.", "At a charge of +3 the defect was also relaxed from the structure and spin that it has in DD-RSH-CAM, which gave no clearly lower state that it holds tightly.", "With r²SCAN, VASP also relaxed the states that are stable or nearly so in a larger supercell, of 160 atoms whose images lie 14.4 Å apart, and corrected them likewise. That changed their energies by −0.34 eV at +3, −0.15 eV at +2 and +0.02 eV at +1. HSE06 wasn't run in that cell, and its energies at those charges are given the same changes. A still larger cell might move a level by up to as much again, either way. Any other charge takes the change of the nearest one that was repeated, or of that one's earlier structure where the larger cell chose another.", "As the Fermi level rises through the gap, the defect's charge goes from +3 to +2, then +1, then 0. (+3/+2) lies 0.05 eV above the valence-band top and 2.55 eV below the conduction-band bottom. (+2/+1) lies 1.41 eV above the valence-band top and 1.20 eV below the conduction-band bottom. (+1/0) is shallow: no deeper state of its electron was found, and a hydrogen-like model with a calculated band mass of 0.21 free-electron masses binds it by roughly 0.026 eV. No negative state was found to be stable in the gap.", "Counting from the valence-band top, the study from r²SCAN's energies, in the same gap, has (+3/+2) at 0.53 eV; (+2/+1) at 1.44 eV; (+1/0) shallow, about 0.026 eV from the conduction-band bottom by a hydrogen-like model.", "At a charge of +1, it has 3 O at 1.88 to 2.05 Å. At a charge of +2, with one unpaired electron and 67% of the atoms' spin on one Cu, it has 6 O at 2.04 to 2.44 Å. At a charge of +3, with two unpaired electrons and 43% of the atoms' spin on one Cu, it has 6 O at 2.01 to 2.22 Å.", "In HSE06 some of the charge is in a band at a charge of 0, so that state is left out.", "The defect's own relaxation in HSE06 gained 0.07 eV at +3, 0.03 eV at +2 and 0.01 eV at +1.", "At a charge of +1 the defect can capture a hole from the valence-band top, which frees 1.41 eV. Its luminescence isn't settled, since in one parabola the forces would account for under half of the relaxation within the cell (as where a bond forms or breaks, or more rarely where one k-point sets the two states' unlike orientations apart in energy). The atoms then move, by 9.6 amu^½ Å in mass-weighted distance. Any error in HSE06's gap passes into these energies.", "Where Cu has a partly filled d or f shell, its levels are less sure, since its starting structures and spins come from semilocal functionals, and a hybrid too can misplace such a shell. That near the valence-band top, and at so high a charge, (+3/+2) may not lie in the gap at all, given the error of the correction for the cell's size.", "These further numbers aren't settled. A state at a charge of 0 isn't counted, since some of the charge is in a band. If it is counted, then by HSE06's own states, at +3, +2, +1 and 0, (+1/0) lies 0.65 eV inside the conduction band. The energy of so spread an electron depends on the cell. At its one k-point, the perfect crystal's lowest empty level lies 0.93 eV above the conduction-band bottom, and the electron gains up to 0.12 eV by exchange with itself.", "A shallow level's depth isn't the hybrid's own, since the model takes the mass and permittivity that the study in r²SCAN used. HSE06 often makes so wide a gap too narrow, by a few tenths of an eV or, in the widest, by over 2 eV, so levels may lie further from one edge or both than is given, and one just inside the true gap may be missed."], "on DD-RSH-CAM": ["Our DFT code then relaxed the perfect cell and five of the defect's structures in DD-RSH-CAM, on the same lattice. The perfect cell's atoms moved by up to 0.01 Å, which gained 0.03 eV, and the defect's structures were given the same moves beforehand. The valence-band top and the gap of 3.68 eV are DD-RSH-CAM's by our DFT code for the crystal's own cell, whose atoms were relaxed likewise, but on a k-mesh and with its symmetry kept. That hardly changed the gap. DD-RSH-CAM's share of exact exchange falls from 100% at short range to 23% at long range, which is the inverse of the crystal's electronic permittivity, and is half way between at 0.3 Å.", "At each structure's end our DFT code searched for a lower electronic state, with the net spin free. The atoms were held in that search, so it can miss a state that is lower only once they have moved. For the states that count it found none more than 0.03 eV lower.", "At a charge of +3 the defect was also relaxed from the structure and spin that it has in HSE06, which gave no clearly lower state that it holds tightly.", "With r²SCAN, VASP also relaxed the states that are stable or nearly so in a larger supercell, of 160 atoms whose images lie 14.4 Å apart, and corrected them likewise. That changed their energies by −0.34 eV at +3, −0.15 eV at +2 and +0.02 eV at +1. DD-RSH-CAM wasn't run in that cell, and its energies at those charges are given the same changes. A still larger cell might move a level by up to as much again, either way. Any other charge takes the change of the nearest one that was repeated, or of that one's earlier structure where the larger cell chose another.", "As the Fermi level rises through the gap, the defect's charge goes from +3 to +2, then +1, then 0. (+3/+2) lies 0.68 eV above the valence-band top and 2.99 eV below the conduction-band bottom. (+2/+1) lies 3.20 eV above the valence-band top and 0.48 eV below the conduction-band bottom. (+1/0) is shallow: no deeper state of its electron was found, and a hydrogen-like model with a calculated band mass of 0.21 free-electron masses binds it by roughly 0.026 eV. No negative state was found to be stable in the gap.", "Counting from the valence-band top, the study from r²SCAN's energies, in HSE06's gap of 2.6 eV, has (+3/+2) at 0.53 eV; (+2/+1) at 1.44 eV; (+1/0) shallow, about 0.026 eV from the conduction-band bottom by a hydrogen-like model. That puts (+3/+2) 2.07 eV and (+2/+1) 1.16 eV below HSE06's conduction-band bottom.", "At a charge of +1, it has 3 O at 1.88 to 2.05 Å. At a charge of +2, with one unpaired electron and 85% of the atoms' spin on one Cu, it has 6 O at 2.03 to 2.42 Å. At a charge of +3, with two unpaired electrons and 80% of the atoms' spin on one Cu and one O, it has 6 O at 2.01 to 2.42 Å.", "In DD-RSH-CAM some of the charge is in a band at a charge of 0, so that state is left out.", "The defect's own relaxation in DD-RSH-CAM gained 0.58 eV at +3, 0.08 eV at +2 and 0.03 eV at +1.", "At a charge of +3 the defect can capture an electron from the conduction-band bottom, which frees 2.99 eV. The atoms then move, by 3.6 amu^½ Å in mass-weighted distance, and give 1.29 eV to phonons, so the emission peaks at 1.71 eV. Of that relaxation, 0.21 eV is the correction for the cell's size, mostly for the ions' polarisation beyond it. The motion and its forces are only those within the cell. By the forces that set off that motion, the phonons' mean energy is 45 meV, and so the Huang–Rhys factor is 29. That makes the band 0.57 eV wide at half its height in the cold, and 0.68 eV at 300 K. The two states' parabolas cross 0.57 eV up, which is the classical barrier to capture without light. Any error in DD-RSH-CAM's gap passes into these energies. Stiff modes rule the phonons' mean energy, so the Huang–Rhys factor is a lower bound. This isn't the light of a transition within Cu's own d or f shells, which wasn't calculated. This hybrid's light, as it's calculated here, wasn't checked against measurement.", "Where Cu has a partly filled d or f shell, its levels are less sure, since its starting structures and spins come from semilocal functionals, and a hybrid too can misplace such a shell.", "These further numbers aren't settled. A state at a charge of 0 isn't counted, since some of the charge is in a band. If it is counted, then by DD-RSH-CAM's own states, at +3, +2, +1 and 0, (+1/0) lies 0.22 eV inside the conduction band. The energy of so spread an electron depends on the cell. At its one k-point, the perfect crystal's lowest empty level lies 0.96 eV above the conduction-band bottom, and the electron gains up to 0.41 eV by exchange with itself.", "A shallow level's depth isn't the hybrid's own, since the model takes the mass and permittivity that the study in r²SCAN used. In our tests on oxides of Zn, Cd or main-group metals, DD-RSH-CAM's gap was usually wider than the measured one, in nine of them by 0.7 eV on average. So this gap may be too wide, and levels may lie nearer one edge or both than is given.", "The search can miss holes that are trapped on separate anions, and the hybrid was given a further start for them only where its notes say so, on one choice of atoms. So a state with several holes may lie lower than any here, by some tenths of an eV or more, which would move or add levels on the valence band's side.", "No charge more positive than +3 was calculated, though it may reach one, so a level may be missing, and the formation energy too high."]}, "run_times": ["HSE06 single point, with a search for lower states, in our DFT code (80 atoms): 14 s on one H100.", "HSE06 relaxation, with a search for lower states, in our DFT code (80 atoms): 13 s on one H200.", "HSE06 band edges of the host in our DFT code (40 atoms): 54 s on 16 vCPUs (AMD EPYC).", "HSE06 relaxation of the host's own cell in our DFT code (40 atoms): 105 s on 8 vCPUs (AMD EPYC).", "HSE06 band edges of the host in our DFT code (40 atoms): 225 s on 8 vCPUs (Intel Xeon).", "HSE06 relaxation, with a search for lower states, in our DFT code, 6 runs (81 atoms): 394 to 4,255 s each on 8 vCPUs (AMD EPYC, Intel Xeon).", "DD-RSH-CAM single point, with a search for lower states, in our DFT code, 2 runs (80 to 81 atoms): 454 to 2,984 s each on 8 vCPUs (AMD EPYC, Intel Xeon).", "DD-RSH-CAM relaxation, with a search for lower states, in our DFT code, 6 runs (80 to 81 atoms): 398 to 10,775 s each on 8 vCPUs (AMD EPYC, Intel Xeon).", "DD-RSH-CAM band edges of the host in our DFT code (40 atoms): 102 s on 16 vCPUs (AMD EPYC).", "DD-RSH-CAM relaxation of the host's own cell in our DFT code (40 atoms): 226 s on 8 vCPUs (Intel Xeon).", "DD-RSH-CAM band edges of the host in our DFT code (40 atoms): 318 s on 8 vCPUs (AMD EPYC).", "DD-RSH-CAM relaxation, with a search for lower states, in our DFT code (81 atoms): 33 s on one H200.", "HSE06 single point, with a search for lower states, in our DFT code (81 atoms): 432 s on 8 vCPUs (AMD EPYC).", "HSE06 single point of a reference in our DFT code (1 atoms): 38 s on 8 vCPUs (AMD EPYC).", "r²SCAN single point, with a search for lower states, in our DFT code, 4 runs (80 to 81 atoms): 42 to 351 s each on 8 vCPUs (AMD EPYC, Intel Xeon).", "r²SCAN single point of a reference in our DFT code (1 atoms): 4 s on 8 vCPUs (AMD EPYC).", "G₀W₀ of the host in our DFT code (40 atoms): 22 s on 16 vCPUs (AMD EPYC).", "G₀W₀ of a doped supercell in our DFT code (81 atoms): 242 s on 16 vCPUs (AMD EPYC)."]}